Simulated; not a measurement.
{"formula": "Mg5TeSe4", "space_group": "I-4m2", "property": "large polarons", "method": {"name": "r²SCAN+rVV10, by Fröhlich's model and Feynman's solution of it, from the band masses, the Born charges and the vibrations at Γ, with the response to a field in r²SCAN", "program": "dft", "known_error": "In our tests on six simple semiconductors and halides, the electrons' coupling lay within 20% of the value that follows from measurements in five (listed by Devreese, arXiv:cond-mat/0004497) and was half of it in CuCl (whose measured phonon we took from memory), and holes, edges of d or f bands and compounds of Pb, Bi or Po weren't tested."}, "notes": ["Spin–orbit coupling is left out. Where the edge is made of the p, d or f levels of Te or Se, it can change a mass severalfold, and the other values change with the mass.", "Masses are in electron masses, at the polar phonons' energy from each band edge, and α is the Fröhlich coupling. The model leaves out short-range forces, which can trap a carrier whatever its α.", "Here k is in the reciprocal vectors of the cell that is given.", "The remaining notes are on the crystal's structure and ground state.", "The gap in r²SCAN+rVV10 is typically 20 to 30% too narrow, by our tests."], "values": {"electron_frohlich_coupling": 0.684, "electron_polaron_binding_meV": 28, "electron_polaron_mass_m_e": 0.25, "hole_frohlich_coupling": null, "hole_polaron_binding_meV": null, "hole_polaron_mass_m_e": null, "mean_longitudinal_polar_phonon_meV": 41}, "structure": {"cell": {"a": 4.274, "c": 29.988}, "sites": [["Mg", "2a", 0, 0, 0], ["Mg", "4e", 0, 0, 0.1925], ["Mg", "4e", 0, 0, 0.4041], ["Te", "2c", 0, 0.5, 0.25], ["Se", "4f", 0, 0.5, 0.048], ["Se", "4f", 0, 0.5, 0.6441]], "relaxed_in": "r²SCAN+rVV10", "starting_structure": "a calculated one, made by putting other elements into a structure from the Materials Project or the Crystallography Open Database and relaxing it with the learned potential PET-OMat"}, "ground_state": {"method": "r²SCAN+rVV10", "program": "dft", "energy_above_hull_meV_per_atom": 30, "magnetic_order": "none"}, "notes_on_the_results": {"notes": ["ε∞ is 4.42 and ε₀ is 6.81, and 1/ε∞ − 1/ε₀, as a mean over directions, is 0.0791. The longitudinal polar modes that screen most lie at about 41 meV.", "Electrons, at Γ: the conductivity mass is 0.23, and α uses ⟨√m⟩² = 0.23. Summed over the polar modes, α is 0.68, and with a mean phonon of 41 meV the length √(ħ/2mω) is 20.2 Å. The polaron is bound by 28.4 meV, and its mass is 0.25.", "Holes, at the zone-boundary point k = (0.5, 0, 0.5): the conductivity mass is 0.80, and α uses ⟨√m⟩² = 1.7. Summed over the polar modes, α is 1.89, and with a mean phonon of 41 meV the length √(ħ/2mω) is 7.3 Å. The polaron is bound by 79.8 meV, and its mass is 1.9. With the band's anisotropy, the coupling is taken to add to the polaron's mass as α = 3.74 would in a round band. By direction and band, the masses run from about 0.26 to 94 or more, so one mass stands for them only roughly. None of these numbers for the holes counts as a value, since in some directions their band turns back short of the energy at which its mass is fitted, which can make the conductivity mass several times too light."]}, "run_times": {"this_property": ["r²SCAN+rVV10 finite-difference Γ-point phonons with their ground state (10 atoms, 81 k-points): 63 s on 16 vCPUs (AMD EPYC).", "r²SCAN DFPT permittivity and Born charges with their ground state (10 atoms, 81 k-points, 81-point k-mesh for the density and further k-points of its own for the field's response): 41 s on 4 vCPUs (AMD EPYC 9R05).", "r²SCAN+rVV10 single point with band energies (10 atoms, 49 k-points, bands at 49 k-points): 29 s on 4 vCPUs (Intel Xeon).", "r²SCAN+rVV10 single point with band energies (10 atoms, 49 k-points, bands at 105 k-points): 15 s on 16 vCPUs (AMD EPYC).", "Together these used 25 vCPU-minutes."]}}